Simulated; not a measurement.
{"formula": "C18H10Br2Cl4N2", "space_group": "P2_1/c", "property": "electric field gradients and quadrupole couplings", "method": {"name": "r²SCAN+rVV10", "program": "dft", "known_error": "In our tests on 74 crystals, 83 quadrupole couplings of various elements lay typically 10% from the measured ones, and within 25% four times in five, though small ones can be far off."}, "notes": ["The gradients are for atoms at rest. Vzz is the tensor's principal value of largest size. A coupling is the size of eQVzz/h, for the isotope's tabulated quadrupole moment Q (Stone, IAEA, INDC(NDS)-0833, 2021). A site's number counts its element's sites in the structure's order.", "Our tests had no ²H, and no ¹⁴N in a molecule. Where water or a CH₃, NH₃ or NH₄ group turns, a measured coupling is an average, and can be far smaller.", "The remaining notes are on the crystal's structure and ground state.", "In a crystal of molecules, the gap in r²SCAN+rVV10 was typically 35 to 45% narrower than by G₀W₀ in our tests."], "caution": "Some of these results are doubtful; see the notes after them.", "values": {"sites": {"C1": {"Vzz_1e21_V_per_m2": 2.96, "asymmetry": 0.67}, "C2": {"Vzz_1e21_V_per_m2": 2.63, "asymmetry": 0.17}, "C3": {"Vzz_1e21_V_per_m2": 2.02, "asymmetry": 0.21}, "C4": {"Vzz_1e21_V_per_m2": -1.41, "asymmetry": 0.42}, "C5": {"Vzz_1e21_V_per_m2": 2.69, "asymmetry": 0.74}, "C6": {"Vzz_1e21_V_per_m2": 3.34, "asymmetry": 0.92}, "C7": {"Vzz_1e21_V_per_m2": -3.01, "asymmetry": 0.29}, "C8": {"Vzz_1e21_V_per_m2": 2.6, "asymmetry": 0.18}, "C9": {"Vzz_1e21_V_per_m2": 2.09, "asymmetry": 0.2}, "H1": {"Vzz_1e21_V_per_m2": 2.89, "asymmetry": 0.09, "isotope": "2H", "quadrupole_coupling_size_MHz": 0.2, "highest_NQR_line_MHz": 0.154}, "H2": {"Vzz_1e21_V_per_m2": 2.85, "asymmetry": 0.07, "isotope": "2H", "quadrupole_coupling_size_MHz": 0.197, "highest_NQR_line_MHz": 0.151}, "H3": {"Vzz_1e21_V_per_m2": 2.86, "asymmetry": 0.09, "isotope": "2H", "quadrupole_coupling_size_MHz": 0.197, "highest_NQR_line_MHz": 0.152}, "H4": {"Vzz_1e21_V_per_m2": 3.54, "asymmetry": 0.21, "isotope": "2H", "quadrupole_coupling_size_MHz": 0.245, "highest_NQR_line_MHz": 0.196}, "H5": {"Vzz_1e21_V_per_m2": 2.85, "asymmetry": 0.06, "isotope": "2H", "quadrupole_coupling_size_MHz": 0.197, "highest_NQR_line_MHz": 0.151}, "N": {"Vzz_1e21_V_per_m2": -10.3, "asymmetry": 0.23, "isotope": "14N", "quadrupole_coupling_size_MHz": 5.1, "highest_NQR_line_MHz": 4.12}, "Br": {"Vzz_1e21_V_per_m2": 71.9, "asymmetry": 0.08, "isotope": "79Br", "quadrupole_coupling_size_MHz": 536, "highest_NQR_line_MHz": 269}, "Cl1": {"Vzz_1e21_V_per_m2": 36.5, "asymmetry": 0.16, "Vzz_axis": "towards a neighbouring C", "isotope": "35Cl", "quadrupole_coupling_size_MHz": 72.1, "highest_NQR_line_MHz": 36.2}, "Cl2": {"Vzz_1e21_V_per_m2": 37.4, "asymmetry": 0.17, "Vzz_axis": "towards a neighbouring C", "isotope": "35Cl", "quadrupole_coupling_size_MHz": 73.9, "highest_NQR_line_MHz": 37.2}}}, "structure": {"cell": {"a": 4.294, "b": 9.185, "c": 23.306, "beta": 98.66}, "sites": [["C", "4e", -0.0169, 0.1468, 0.4875], ["C", "4e", 0.0588, 0.0551, 0.7281], ["C", "4e", 0.1023, 0.469, 0.171], ["C", "4e", 0.1902, 0.5504, 0.0518], ["C", "4e", 0.1742, 0.0982, 0.5376], ["C", "4e", 0.227, 0.5265, 0.2722], ["C", "4e", 0.3168, 0.5738, 0.1582], ["C", "4e", 0.4385, 0.6325, 0.2605], ["C", "4e", 0.4829, 0.6552, 0.2035], ["H", "4e", 0.0401, 0.5915, 0.8632], ["H", "4e", 0.112, 0.6348, 0.7624], ["H", "4e", 0.3484, 0.264, 0.8061], ["H", "4e", 0.4541, 0.7056, 0.0973], ["H", "4e", 0.43, 0.1962, 0.205], ["N", "4e", 0.3765, 0.6026, 0.1017], ["Br", "4e", 0.1549, 0.4956, 0.35], ["Cl", "4e", -0.0421, 0.1696, 0.9724], ["Cl", "4e", 0.4075, 0.221, 0.5799]], "relaxed_in": "r²SCAN+rVV10", "starting_structure": "a measured one from the Crystallography Open Database"}, "ground_state": {"method": "r²SCAN+rVV10", "program": "dft", "energy_above_hull_meV_per_atom": 298, "magnetic_order": "none"}, "notes_on_the_results": {"notes": ["By Löwdin's projections, Cl1's p orbital along the axis of Vzz holds 1.25 electrons, and the two across it 1.93 each on average; Cl2's p orbital along the axis of Vzz holds 1.24 electrons, and the two across it 1.93 each on average. These counts move charge from anions to cations, so they compare only between sites with like neighbours, and to about 0.03 electron. In our tests such counts followed large changes of a gradient, but not always those of about 10%.", "Where the asymmetry is near 1, Vzz's sign and axis say little.", "The remaining notes are on the crystal's structure and ground state.", "The crystal's relaxation moved far from the starting structure.", "Its volume ends 6% smaller and its cell's a ends 6% shorter than in the measured structure from which it began. The calculation leaves out thermal and zero-point expansion."]}, "run_times": {"this_property": ["r²SCAN+rVV10 single point with electric field gradients (72 atoms, 40 k-points): 42 s on 16 vCPUs (Intel Xeon).", "r²SCAN+rVV10 single point (72 atoms, 40 k-points): 54 s on 16 vCPUs (Intel Xeon).", "Together these used 26 vCPU-minutes."]}}